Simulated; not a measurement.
{"formula": "ZrTiRh2Bi2", "space_group": "Pm", "property": "relaxed structure and formation energy", "method": {"name": "r²SCAN", "program": "dft", "known_error": "On compounds other than oxides and halides in our tests, it missed measured formation enthalpies by 0.06 eV per atom and volumes by 1.6% on average. Its competing phases and elements may have used any of our builds. Put on one zero, their energies agreed within 0.13 meV per atom in nine of ten, but about one magnetic run in fifty ended in another state."}, "notes": ["A learned potential took the relaxation's first steps, and DFT finished it. No distortion of lower symmetry was looked for, except any that an order of spins or orbitals brings, so the crystal may be unstable against one.", "The values with spin–orbit coupling rest on a further run, with no atom moved. All the others leave it out. In our tests on four compounds of Pb, formation energies lay 0.12 eV per atom below measured enthalpies on average without the coupling, and 0.03 below with it.", "The hull is built from a list of measured and predicted phases of these elements, in the same method. Most of those were relaxed by a learned potential and then loosely by DFT, which in a few left the potential's cell as it was.", "In our tests the cohesive energies of 22 transition metals missed by 0.4 eV per atom on average, and a compound carries its elements' errors in proportion.", "Without spin–orbit coupling, which lowers free atoms of Tl, Pb, Bi and Po, the cohesive energy is too high.", "A label such as Zr1 counts that element's sites, in the structure's order.", "Our list of phases has no other structure of this formula, so none was compared."], "caution": "Some of these results are doubtful; see the notes after them.", "values": {"formation_energy_eV_per_atom": -0.711, "energy_above_hull_meV_per_atom": 10, "cohesive_energy_eV_per_atom": 5.01, "band_gap_eV": 1.02, "gap_is_direct": false, "least_direct_gap_eV": 1.07, "density_g_per_cm3": 10.03, "volume_Å3_per_atom": 21.06, "magnetic_order": "none", "formation_energy_with_spin_orbit_eV_per_atom": -0.662, "band_gap_with_spin_orbit_eV": 0.96, "least_direct_gap_with_spin_orbit_eV": 1.01, "dimensions_of_bonding": 3, "is_polar": true, "nearest_neighbours_Å": {"Rh–Bi": 2.68, "Ti–Rh": 2.68, "Zr–Rh": 2.74}, "neighbours": {"Zr1, Zr2, Zr3 and Zr4": "4 Rh at 2.74 to 2.79 Å and 6 Bi at 3.13 to 3.23 Å", "Ti1, Ti2, Ti3 and Ti4": "4 Rh at 2.68 to 2.73 Å and 6 Bi at 3.10 to 3.19 Å", "Rh1, Rh5 and Rh7": "4 Bi at 2.70 to 2.76 Å, 2 Ti at 2.69 to 2.73 Å and 2 Zr at 2.75 to 2.78 Å", "Rh2, Rh4 and Rh8": "4 Bi at 2.68 to 2.74 Å, 3 Ti at 2.70 to 2.73 Å and 1 Zr at 2.77 to 2.79 Å", "Rh3": "4 Zr (3 at 2.74 and 1 at 2.76 Å) and 4 Bi (3 at 2.77 and 1 at 2.79 Å)", "Rh6": "1 Ti at 2.68 Å, 4 Bi (2 at 2.74, 1 at 2.75 and 1 at 2.82 Å) and 3 Zr (2 at 2.74 and 1 at 2.77 Å)", "Bi1 and Bi8": "4 Rh at 2.68 to 2.75 Å, 2 Zr at 3.13 to 3.18 Å and 4 Ti at 3.10 to 3.17 Å", "Bi2": "4 Rh (1 at 2.70, 2 at 2.74 and 1 at 2.77 Å), 2 Ti at 3.14 Å and 4 Zr (1 at 3.16, 1 at 3.17 and 2 at 3.18 Å)", "Bi3": "4 Rh (2 at 2.69 and 2 at 2.72 Å), 5 Ti (1 at 3.11, 2 at 3.15 and 2 at 3.16 Å) and 1 Zr at 3.17 Å", "Bi4 and Bi6": "4 Rh at 2.71 to 2.82 Å, 3 Ti at 3.12 to 3.15 Å and 3 Zr at 3.18 to 3.23 Å", "Bi5": "4 Rh at 2.76 Å, 4 Zr at 3.16 Å and 2 Ti at 3.18 and 3.19 Å", "Bi7": "4 Rh (2 at 2.75 and 2 at 2.77 Å), 1 Ti at 3.12 Å and 5 Zr (2 at 3.16, 2 at 3.17 and 1 at 3.22 Å)"}, "lowest_mixture_of_other_formulas": [{"formula": "TiRhBi", "space_group": "F-43m", "share_of_atoms": 0.5, "formation_energy_eV_per_atom": -0.603, "structure_is_from": "OQMD"}, {"formula": "ZrRhBi", "space_group": "F-43m", "share_of_atoms": 0.5, "formation_energy_eV_per_atom": -0.838, "structure_is_by_analogy": true}], "energy_above_that_mixture_meV_per_atom": 10}, "structure": {"cell": {"a": 8.937, "b": 4.473, "c": 13.409, "beta": 109.48}, "sites": [["Zr", "1a", 0, 0, 0], ["Zr", "1a", 0.248, 0, 0.4991], ["Zr", "1a", 0.4988, 0, 0.0003], ["Zr", "1b", 0.6241, 0.5, 0.749], ["Ti", "1a", 0.7486, 0, 0.4967], ["Ti", "1b", 0.1221, 0.5, 0.7465], ["Ti", "1b", 0.3751, 0.5, 0.25], ["Ti", "1b", 0.8736, 0.5, 0.2503], ["Rh", "1a", 0.1832, 0, 0.8708], ["Rh", "1a", 0.4398, 0, 0.3733], ["Rh", "1a", 0.6879, 0, 0.8745], ["Rh", "1a", 0.9315, 0, 0.3721], ["Rh", "1b", 0.0659, 0.5, 0.1294], ["Rh", "1b", 0.3064, 0.5, 0.6245], ["Rh", "1b", 0.5619, 0.5, 0.1287], ["Rh", "1b", 0.8135, 0.5, 0.6206], ["Bi", "1a", 0.1255, 0, 0.2514], ["Bi", "1a", 0.3707, 0, 0.7493], ["Bi", "1a", 0.624, 0, 0.2507], ["Bi", "1a", 0.8749, 0, 0.7445], ["Bi", "1b", 0.2484, 0.5, 0.9987], ["Bi", "1b", 0.5013, 0.5, 0.4972], ["Bi", "1b", 0.7515, 0.5, 0.0038], ["Bi", "1b", 0.9939, 0.5, 0.4959]], "relaxed_in": "r²SCAN", "before_relaxation": {"source": "a calculated one from the Open Quantum Materials Database", "space_group": "Pm", "cell": {"a": 8.988, "b": 4.498, "c": 13.483, "beta": 109.47}, "sites": [["Zr", "1a", 0, 0, 0], ["Zr", "1a", 0.2484, 0, 0.499], ["Zr", "1a", 0.4993, 0, 0.0004], ["Zr", "1b", 0.6242, 0.5, 0.7488], ["Ti", "1a", 0.7493, 0, 0.4976], ["Ti", "1b", 0.1232, 0.5, 0.7475], ["Ti", "1b", 0.3753, 0.5, 0.25], ["Ti", "1b", 0.874, 0.5, 0.2504], ["Rh", "1a", 0.1841, 0, 0.8714], ["Rh", "1a", 0.4396, 0, 0.3731], ["Rh", "1a", 0.6878, 0, 0.8743], ["Rh", "1a", 0.9323, 0, 0.3727], ["Rh", "1b", 0.0655, 0.5, 0.1291], ["Rh", "1b", 0.3072, 0.5, 0.6245], ["Rh", "1b", 0.5627, 0.5, 0.129], ["Rh", "1b", 0.8139, 0.5, 0.6213], ["Bi", "1a", 0.1253, 0, 0.2512], ["Bi", "1a", 0.3708, 0, 0.7492], ["Bi", "1a", 0.6249, 0, 0.2511], ["Bi", "1a", 0.8758, 0, 0.7451], ["Bi", "1b", 0.2491, 0.5, 0.9993], ["Bi", "1b", 0.5019, 0.5, 0.4971], ["Bi", "1b", 0.7514, 0.5, 0.0035], ["Bi", "1b", 0.9944, 0.5, 0.4966]]}}, "notes_on_the_results": {"notes": ["The formation energy is relative to ω-Zr (lower in r²SCAN than its usual form), ω-Ti (lower in r²SCAN than its usual form), fcc Rh and rhombohedral Bi.", "No moments survive from a start with parallel spins.", "The band gap is indirect, from Γ to the zone-boundary point k = (0, 0.5, 0.5). The least direct gap lies at Γ. Here k is in the reciprocal axes of the conventional cell.", "Spin–orbit coupling narrows the gap in r²SCAN little, if at all. In our tests on such compounds of Pb, Bi or Po, that gap was typically 20 to 30% narrower than HSE06's, which may itself be too wide."]}, "run_times": {"relaxation_and_ground_state": ["The learned potential PET-MAD, first guess at the structure, which DFT may not use (24 atoms): 17 s on 4 vCPUs (AMD EPYC).", "r²SCAN single point, 2 runs (24 atoms, 18 k-points): 26 s and 60 s (spin-polarised) on 4 vCPUs (AMD EPYC).", "r²SCAN single point (24 atoms, 72 k-points): 26 s on 16 vCPUs (AMD EPYC).", "r²SCAN relaxation (24 atoms, 18 k-points, 4 steps): 16 s on 16 vCPUs (AMD EPYC).", "r²SCAN single point with band energies (24 atoms, 18 k-points, bands at 72 k-points): 43 s on 16 vCPUs (AMD EPYC).", "r²SCAN single point with band energies (24 atoms, 18 k-points, bands at 10 k-points): 42 s on 4 vCPUs (AMD EPYC).", "r²SCAN+SOC single point with band energies (24 atoms, 18 k-points, bands at 12 k-points): 54 s on 16 vCPUs (AMD EPYC).", "Together these used 47 vCPU-minutes."]}}